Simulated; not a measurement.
{"subject": "Segregation of Pd to the coincidence interface of Cu(111) with Ta-terminated trigonal Ta2N(0001)", "series": ["Guests at the coincidence interface of Cu(111) with Ta-terminated trigonal Ta2N(0001), in which the guest changes", "Pd at the interfaces of Cu (fcc), in which the other material or the faces that meet changes"], "method": "Plane-wave PAW r²SCAN, at a cutoff of 510 eV, with no spin–orbit coupling, zero-point energy or entropy. The periodic cell has 145 sites and one guest for every 0.72 nm² of the interface, 9.1 Å from its images. Its size is fixed, and its second interface, whose atoms are held, is 14.7 Å away across the Cu. The learned potential PET-MAD proposed forms at the interface from 25 starts. r²SCAN relaxed 8 of those forms, mostly the likeliest to be lowest. The perfect crystal, in a cell of 108 sites, was searched likewise. The starts had the guest both on sites and in holes, and an atom that it replaces goes to the perfect crystal. A guest beside a vacancy wasn't tried, and a large one may lie lower there. Nor was it tried on the sites of the Ta2N or inside that, where it may lie lower. Relaxations ran to 0.015 eV/Å, looser than the program's default, on 6 k-points with a Gaussian smearing of 0.25 eV. Each energy is a single point on 34 k-points, at a smearing of 0.15 eV, with a search for lower electronic states, extrapolated to no smearing. In those the program solves a few k-points and interpolates to the rest, which isn't its default, and the search's trials take a coarser mesh. The other cells' meshes are about as dense. The other methods are such single points on r²SCAN's lowest structures, scaled to their own volume of Cu: PBEsol (480 eV, lengths × 0.9964) and RPBE (480 eV, lengths × 1.0269). Neighbours are an element's atoms up to 1.25 times as far as its nearest. A segregation energy is a form's energy less that of the guest's lowest form in the perfect crystal, so a negative one means that the interface binds it. Whether the guest would dissolve or precipitate isn't tested.", "known_errors": "In our tests on 6 cases at interfaces, twice the area moved the lowest segregation energy by 0.04 eV on average (8% of the mean size, and at most 0.11 eV), and the change in the work of separation by 0.07 eV on average (8% of the mean size, and at most 0.18 eV). Harder searches on other potentials found a form over 0.05 eV lower, in the bulk or at the interface, in none of 20 random cases, and on the faces in 4 of 20. None of those tests had a compound wire or SiO2. ", "lab_check": "Too few measurements could be compared to pass or fail our segregation energies at interfaces. Against the only one, a loosely measured enthalpy at Al's interface with Al₂O₃, r²SCAN bound the guest too weakly, by 57% of the measured size.", "clean_interface": {"method": "r²SCAN", "surface_cells_of_wire_and_partner": [13, 9], "angle_between_their_shortest_lattice_vectors_deg": 13.9, "wire_strain_percent": 0, "partner_principal_strains_percent": [-1.2, -1.2], "wire_thickness_A": 14.7, "partner_thickness_A": 9.8, "wire_atoms_in_a_full_layer": 13, "wire_atoms_added_at_the_interface": 0, "wires_outer_layers": [{"atoms": 13, "spacing_from_the_partners_first_layer_A": 2.23}], "pairs_across_the_interface": {"Cu-N": {"shortest_A": 3.5}, "Cu-Ta": {"shortest_A": 2.48, "within_3.62_A": {"pairs_per_nm2": 51.4, "mean_A": 2.85}}}, "work_of_separation_J_m2": 3.96, "work_of_parting_one_layer_within_the_wire_J_m2": 2.92, "found_by": "learned potentials' searches over translations and the number of the wire's atoms, with the lowest forms relaxed in r²SCAN. The orientation and termination were chosen, and the interface was kept sharp."}, "in_the_perfect_crystal": [{"form": "in place of Cu", "r²SCAN": {"site_without_the_guest": {"neighbours": "12 Cu at a mean 2.53 Å", "Voronoi_volume_A3": 11.4}, "guest_to_neighbours_A": {"Cu": [2.57, 2.57, 2.57, 2.57, 2.57, 2.57, 2.57, 2.57, 2.57, 2.57, 2.57, 2.57]}, "guest_Voronoi_volume_A3": 12.0, "largest_move_of_the_host_A": 0.04, "guest_Bader_charge_e": -0.41}}], "at_the_interface": [{"form": "in place of Cu, 3.1 Å from the plane", "such_places_per_nm2": 1.39, "r²SCAN": {"site_without_the_guest": {"neighbours": "12 Cu at a mean 2.55 Å", "Voronoi_volume_A3": 11.8}, "guest_to_neighbours_A": {"Cu": [2.57, 2.57, 2.57, 2.59, 2.59, 2.59, 2.59, 2.6, 2.6, 2.61, 2.61, 2.62]}, "guest_Voronoi_volume_A3": 12.3, "largest_move_of_the_host_A": 0.05, "guest_Bader_charge_e": -0.42, "segregation_energy_eV": -0.08}}, {"form": "in place of Cu, 1.0 Å from the plane", "such_places_per_nm2": 4.17, "r²SCAN": {"site_without_the_guest": {"neighbours": "8 Cu at a mean 2.52 Å and 3 Ta at a mean 2.79 Å", "Voronoi_volume_A3": 12.6}, "guest_to_neighbours_A": {"Cu": [2.46, 2.5, 2.58, 2.59, 2.6, 2.61, 2.64, 2.71, 2.91], "Ta": [2.67, 2.75, 2.99]}, "guest_Voronoi_volume_A3": 13.2, "largest_move_of_the_host_A": 0.11, "guest_Bader_charge_e": -0.71, "segregation_energy_eV": -0.07}}, {"form": "in place of Cu, 1.1 Å from the plane", "such_places_per_nm2": 4.17, "r²SCAN": {"site_without_the_guest": {"neighbours": "9 Cu at a mean 2.57 Å and 2 Ta at a mean 2.71 Å", "Voronoi_volume_A3": 12.6}, "guest_to_neighbours_A": {"Cu": [2.51, 2.51, 2.52, 2.52, 2.53, 2.58, 2.73, 2.73, 2.96], "Ta": [2.55, 2.86]}, "guest_Voronoi_volume_A3": 13.3, "largest_move_of_the_host_A": 0.09, "guest_Bader_charge_e": -0.67, "segregation_energy_eV": -0.07}}, {"form": "in place of Cu, 3.1 Å from the plane", "such_places_per_nm2": 4.17, "r²SCAN": {"site_without_the_guest": {"neighbours": "12 Cu at a mean 2.55 Å", "Voronoi_volume_A3": 11.7}, "guest_to_neighbours_A": {"Cu": [2.5, 2.55, 2.56, 2.57, 2.58, 2.6, 2.6, 2.61, 2.62, 2.62, 2.64, 2.71]}, "guest_Voronoi_volume_A3": 12.3, "largest_move_of_the_host_A": 0.08, "guest_Bader_charge_e": -0.42, "segregation_energy_eV": -0.06}}, {"form": "in place of Cu, 3.2 Å from the plane", "such_places_per_nm2": 4.17, "r²SCAN": {"site_without_the_guest": {"neighbours": "12 Cu at a mean 2.55 Å", "Voronoi_volume_A3": 11.7}, "guest_to_neighbours_A": {"Cu": [2.48, 2.51, 2.55, 2.55, 2.59, 2.59, 2.6, 2.61, 2.62, 2.62, 2.7, 2.75]}, "guest_Voronoi_volume_A3": 12.4, "largest_move_of_the_host_A": 0.11, "guest_Bader_charge_e": -0.41, "segregation_energy_eV": -0.05}}, {"form": "in place of Cu, 1.1 Å from the plane (the roomiest site)", "such_places_per_nm2": 4.17, "r²SCAN": {"site_without_the_guest": {"neighbours": "9 Cu at a mean 2.56 Å and 2 Ta at a mean 2.74 Å", "Voronoi_volume_A3": 12.6}, "guest_to_neighbours_A": {"Cu": [2.49, 2.51, 2.53, 2.54, 2.56, 2.56, 2.61, 2.78, 2.94], "Ta": [2.56, 2.9]}, "guest_Voronoi_volume_A3": 13.3, "largest_move_of_the_host_A": 0.13, "guest_Bader_charge_e": -0.65, "segregation_energy_eV": -0.05}}, {"form": "in place of Cu, 1.1 Å from the plane (the tightest site)", "such_places_per_nm2": 1.39, "r²SCAN": {"site_without_the_guest": {"neighbours": "9 Cu at a mean 2.44 Å and 1 Ta at a mean 2.48 Å", "Voronoi_volume_A3": 11.2}, "guest_off_that_site_A": 0.94, "guest_to_neighbours_A": {"Cu": [2.47, 2.48, 2.52, 2.54, 2.55, 2.56, 2.64, 2.81, 2.84], "Ta": [2.5, 3.09]}, "guest_Voronoi_volume_A3": 13.2, "largest_move_of_the_host_A": 0.86, "guest_Bader_charge_e": -0.61, "segregation_energy_eV": 0.29}}], "lowest_form": {"segregation_energy_eV": {"r²SCAN": -0.08, "PBEsol": -0.08, "RPBE": -0.12}, "agreement": "The methods agree on the sign. In r²SCAN, PBEsol and RPBE the interface binds the guest. They span 0.04 eV, or 33% of the largest."}, "cohesion": {"method": "The cell is parted between its two materials by 13 Å of vacuum, with a dipole correction, and relaxed. The change in the work of separation is the guest's energy on the faces less that in its lowest form at the interface (Rice and Wang's measure), so a positive one strengthens it and a negative one embrittles it. This is ideal brittle parting, with no plasticity, and it matters only as far as the guest gathers there. r²SCAN relaxed 4 of the potential's forms on the faces. The two materials stay joined at the cell's second interface.", "lab_check": "This sort missed its lab check, of the sign of a guest's effect on adhesion. With the guest in the lowest form that counted on either face, r²SCAN (in some cases r²SCAN+rVV10) had the right sign in 12 of 13 cases where it lowers a measured adhesion, and in 6 of 11 where it raises one (3 of 11 before we found values on oxides' faces unsound, and stopped counting them). With the guest kept on the wire's face those were 9 of 13 and 9 of 11. Most of the measurements are loose, and a bare face can be far more reactive than a real one.", "doubts": ["Some of these results are doubtful; see the notes after them."], "with_the_guest_on_the_face_of_the_wire": {"form": "in place of Cu, in the outermost plane of the face of Cu", "r²SCAN": {"site_without_the_guest": {"neighbours": "9 Cu at a mean 2.52 Å"}, "guest_to_neighbours_A": {"Cu": [2.57, 2.57, 2.57, 2.57, 2.57, 2.57, 2.59, 2.6, 2.6]}, "largest_move_of_the_host_A": 0.06, "guest_Bader_charge_e": -0.39, "change_in_work_function_eV": 0.01, "segregation_energy_eV": -0.2}, "change_in_work_of_separation_eV_per_guest": {"r²SCAN": -0.12, "PBEsol": -0.07, "RPBE": -0.02}, "at_this_coverage": {"r²SCAN": {"J_m2": -0.03, "percent_of_the_clean_work": -0.7}}, "agreement": "In r²SCAN and PBEsol it lowers the work of this parting, which isn't the easiest. In RPBE the value is within 0.05 eV of zero. They span 0.10 eV, or 83% of the largest."}, "with_the_guest_on_the_face_of_the_other_material": {"form": "added, 1.9 Å beyond the outermost plane of the face of Ta2N", "r²SCAN": {"guest_to_neighbours_A": {"Ta": [2.6, 2.6, 2.6], "N": [3.2]}, "largest_move_of_the_host_A": 0.06, "guest_Bader_charge_e": -0.76, "change_in_work_function_eV": -0.44, "segregation_energy_eV": -0.47}, "change_in_work_of_separation_eV_per_guest": {"r²SCAN": -0.39, "PBEsol": -0.34}, "at_this_coverage": {"r²SCAN": {"J_m2": -0.09, "percent_of_the_clean_work": -2.2}}}, "notes_on_the_results": {"doubts": ["The clean Cu parts more easily within itself, so this isn't where the joint would break, and its own atoms may also gain by staying on the other face."]}}, "structure": {"about": "The lowest form at the interface, relaxed in r²SCAN, in Å, from the guest outwards. The interface is normal to z.", "cell": [[8.849, 2.19, 0.0], [-6.321, 6.569, 0.0], [0.0, 0.0, 24.458]], "atoms": "Pd 0.00 0.00 0.00; Cu -1.32 2.20 0.01; Cu 2.57 0.05 0.01; Cu -1.24 -2.25 0.01; Cu -2.59 -0.09 -0.06; Cu 1.22 2.29 -0.06; Cu 1.38 -2.20 -0.06; Cu -1.28 0.74 -2.13; Cu 0.01 -1.48 -2.13; Cu 1.28 0.74 -2.13; Cu 1.36 -0.59 2.15; Cu -1.20 -0.88 2.15; Cu -0.16 1.48 2.15; Cu -2.65 1.08 2.06; Cu 0.39 -2.84 2.06; Cu 2.26 1.76 2.06; Cu -0.02 2.91 -2.12; Cu -2.51 -1.48 -2.12; Cu 2.54 -1.44 -2.12; Ta 0.00 0.00 4.32; Cu -3.75 2.16 -0.18; Cu 3.72 -0.87 2.10; Cu -2.62 -2.79 2.10; Cu -1.10 3.66 2.10; Cu 3.83 -2.19 -0.05; Cu -3.78 0.71 -2.17; Cu -2.51 2.94 -2.15; Cu 2.52 2.92 -2.17; Cu 1.28 -3.64 -2.17; Cu -1.28 -3.65 -2.15; Cu 3.80 0.71 -2.15; Cu -1.26 -0.72 -4.21; Cu 0.01 1.45 -4.21; Cu 1.26 -0.73 -4.21; Cu -4.19 -0.84 2.02; Cu 2.82 -3.20 2.03; Cu 1.37 4.05 2.03; Cu 5.04 -0.03 -0.05; Cu -5.10 -0.02 -0.18; Cu -2.52 1.46 -4.21; Cu 0.00 -2.92 -4.21; Cu 2.53 1.45 -4.21; Ta 2.08 -2.16 4.27; Ta -2.92 -0.72 4.27; Ta 0.83 2.89 4.28; Ta -0.88 -2.90 4.28; Ta 2.95 0.70 4.28; Ta -2.08 2.22 4.28; Cu -5.05 1.46 1.69; Cu 5.06 -1.46 -2.13; Cu -3.78 -0.73 -4.20; Cu -2.52 -2.91 -4.20; Cu -1.25 3.65 -4.20; Cu 1.27 3.64 -4.20; Cu 2.53 -2.91 -4.20; Cu 3.79 -0.73 -4.20; N -1.27 -1.21 5.60; N 1.69 -0.48 5.60; N -0.43 1.71 5.60; Cu 0.01 0.00 -6.32; N 0.84 -3.42 5.55; N 2.54 2.44 5.55; N -3.39 0.99 5.55; Cu 6.31 -2.16 -0.05; Cu -6.32 2.24 -0.18; Ta -5.06 1.47 4.18; Cu -5.05 1.46 -4.21; Cu -1.24 -2.18 -6.27; Cu -1.26 2.17 -6.27; Cu 2.52 0.01 -6.27; Cu -2.52 0.00 -6.29; Cu 1.27 -2.19 -6.29; Cu 1.27 2.19 -6.29; Ta 5.05 -1.45 4.31; Ta 0.42 -1.70 6.86; Ta -1.69 0.50 6.86; Ta 1.27 1.23 6.86; N 3.78 -2.67 5.58; N 4.64 0.26 5.58; Cu 3.78 -2.20 -6.23; Cu -3.80 2.18 -6.26; Ta -2.53 -2.43 6.86; Ta 3.37 -0.97 6.86; Ta -0.84 3.42 6.86; Cu 5.06 0.02 -6.23; Cu -5.05 0.02 -6.26; Ta -4.63 -0.23 6.84; Ta -3.80 2.68 6.84; Cu -1.30 0.69 -8.40; Cu 0.06 -1.47 -8.40; Cu 1.26 0.78 -8.40; Cu -2.48 -1.51 -8.32; Cu -0.06 2.91 -8.32; Cu 2.56 -1.40 -8.32; N 6.75 -1.96 5.58; Cu -1.21 -3.70 -8.27; Cu -2.59 2.91 -8.27; Cu -6.30 2.19 -6.26; Cu 3.82 0.79 -8.27; Cu 6.34 -2.20 -6.23; Ta 0.01 0.00 9.20; Cu -3.80 0.72 -8.36; Cu 1.28 -3.66 -8.36; Cu 2.53 2.93 -8.36; Ta -2.10 2.19 9.21; Ta -0.84 -2.93 9.21; Ta -2.95 -0.74 9.21; Ta 0.85 2.92 9.21; Ta 2.96 0.72 9.21; Ta 2.12 -2.20 9.21; Cu 5.06 -1.46 -8.20; Ta -6.74 1.95 6.84; Ta -5.05 1.45 9.20; Cu -1.14 -0.90 -10.51; Cu -0.19 1.44 -10.51; Cu 1.36 -0.55 -10.51; N -0.42 1.71 10.47; N -1.26 -1.22 10.47; N 1.70 -0.49 10.47; Ta 5.06 -1.46 9.23; Cu -2.63 1.56 -10.47; Cu -0.03 -3.07 -10.47; Cu 2.68 1.50 -10.47; Cu 3.98 -0.57 -10.25; Cu -3.54 -0.74 -10.42; Cu 1.14 3.44 -10.42; Cu 2.42 -2.70 -10.42; N -3.36 0.96 10.47; N 2.53 2.43 10.47; N 0.85 -3.40 10.47; N 4.63 0.22 10.51; N 3.82 -2.68 10.51; Cu 4.83 -2.85 -10.25; Cu -5.05 1.46 -10.51; Ta -1.67 0.49 11.77; Ta 1.27 1.20 11.77; Ta 0.42 -1.70 11.77; Cu 6.38 -0.97 -10.25; Ta -0.79 3.37 11.82; Ta -2.52 -2.38 11.82; Ta 3.33 -1.00 11.82; N 6.74 -1.93 10.51; Ta -3.79 2.66 11.77; Ta -4.64 -0.24 11.77; Ta -6.72 1.95 11.77"}, "run_times": ["relaxations with the learned potential PET-MAD, which propose the guest's sites, 3 runs (108 to 145 atoms): 149 to 371 s each on 16 vCPUs (AMD EPYC).", "r²SCAN relaxation, 4 runs (108 to 109 atoms): 95 to 338 s each on 8 vCPUs (AMD EPYC).", "r²SCAN single point, with a search for lower electronic states, in the DFT code, 3 runs (108 to 145 atoms): 36 to 105 s each on one H200.", "PBEsol stresses of the perfect crystal, for its lattice, in the DFT code (1 atoms): 4 s on 16 vCPUs (AMD EPYC).", "PBEsol single point, with a search for lower electronic states, in the DFT code, 2 runs (108 to 145 atoms): 315 to 1,084 s each on 16 vCPUs (AMD EPYC).", "PBEsol single point, with a search for lower electronic states, in the DFT code, 2 runs (108 to 145 atoms): 22 to 41 s each on one H200.", "RPBE stresses of the perfect crystal, for its lattice, in the DFT code (1 atoms): 5 s on 16 vCPUs (AMD EPYC).", "RPBE single point, with a search for lower electronic states, in the DFT code, 2 runs (108 to 145 atoms): 544 to 978 s each on 16 vCPUs (AMD EPYC, Intel Xeon).", "RPBE single point, with a search for lower electronic states, in the DFT code, 5 runs (108 to 146 atoms): 30 to 55 s each on one H100.", "r²SCAN relaxation, in which at least one calculation stopped for want of memory: 472 s on 8 vCPUs (AMD EPYC).", "r²SCAN relaxation, 2 runs (145 atoms): 14 to 30 s each on one H200.", "r²SCAN relaxation, 8 runs (145 atoms): 305 to 1,226 s each on 16 vCPUs (AMD EPYC, Intel Xeon).", "r²SCAN single point, with a search for lower electronic states, in the DFT code (145 atoms): 1,679 s on 16 vCPUs (AMD EPYC).", "r²SCAN relaxation, 7 runs (145 to 146 atoms): 14 to 33 s each on one H100.", "r²SCAN single point, with a search for lower electronic states, in the DFT code, 11 runs (145 to 146 atoms): 61 to 95 s each on one H100.", "PBEsol single point, with a search for lower electronic states, in the DFT code, 4 runs (145 to 146 atoms): 44 to 53 s each on one H100.", "RPBE single point, with a search for lower electronic states, in the DFT code (145 atoms): 56 s on one H200."]}